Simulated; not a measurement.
{"formula": "Ho2Cu(SO4)2(TeO3)2", "space_group": "P-1", "property": "surface energy and band edges", "of": {"face": "(0 0 1)", "termination": "Ho, with O at 0.50 Å beneath it as cut"}, "method": {"name": "r²SCAN on a slab, with HSE06 for the band edges that are marked so", "program": "our DFT code", "known_error": "Magnets with a gap are untested, and on ten faces of other crystals ionisation energies were on average 0.8 eV too low in r²SCAN and 0.4 eV off in HSE06, and up to 1.7 and 1.1 too low."}, "notes": ["The slab was started in the crystal's magnetic order, and no other was tried at the face.", "The band edges are the crystal's own, and leave out the face's states in the gap.", "The moments are sizes, for each element's outermost atoms, however deep those lie. Each is within a sphere whose radius is about 0.4 of its atom's shortest bond, so a change in that bond at the face changes the value by that alone.", "The cut breaks 20.0 Ho–O (2.29 to 2.50 Å) bonds per nm², for the two new faces together.", "The slab's atoms weren't shaken in DFT, so any distortion that orders the orbitals at the face may have been missed. In our tests with a U on six faces whose ions have a choice of orbitals, shaking lowered two surface energies, by 12 and 23%.", "The band edges leave out the 4f levels of Ho, which may really lie in the gap and set the ionisation energy or the affinity.", "The slab is bare and stoichiometric. A learned potential (PET-OMat) chose its cut and starting positions, from which r²SCAN relaxed it, with its middle held. A reconstruction may have been missed.", "The values leave out spin–orbit coupling.", "The remaining notes are on the crystal's structure and ground state.", "Ho is calculated as trivalent, with its 4f electrons held in the core, so their moment and levels are left out. Its PAW file is pslibrary's, regenerated with an added f projector that was set by agreement with VASP.", "The ground state's values with spin–orbit coupling are our DFT code's without it, plus the changes that VASP finds in r²SCAN, since our DFT code can't add it with our PAW files that hold 4f electrons in the core.", "r²SCAN can choose the wrong magnetic order, or give one to a crystal that really has none."], "caution": "Some of these results are doubtful; see the notes after them.", "structure": {"cell": {"a": 5.149, "b": 7.81, "c": 8.092, "alpha": 62.42, "beta": 74.06, "gamma": 85.23}, "sites": [["Ho", "2i", 0.0658, 0.2504, 0.5209], ["Cu", "1a", 0, 0, 0], ["Te", "2i", 0.4929, 0.7266, 0.1539], ["S", "2i", 0.2576, 0.7463, 0.7497], ["O", "2i", 0.1484, 0.584, 0.7374], ["O", "2i", 0.1423, 0.7427, 0.9374], ["O", "2i", 0.1761, 0.9219, 0.5929], ["O", "2i", 0.2521, 0.5586, 0.3896], ["O", "2i", 0.252, 0.9275, 0.158], ["O", "2i", 0.2708, 0.187, 0.7547], ["O", "2i", 0.4457, 0.26, 0.288]], "relaxed_in": "r²SCAN", "starting_structure": "a measured one from the Crystallography Open Database", "slab": {"atoms": 126, "thickness_A": 20.7, "surface_cell": {"a": 7.81, "b": 10.3, "gamma": 94.8}}}, "values": {"surface_energy_J_per_m2": 0.71, "ionisation_energy_eV": 6.69, "electron_affinity_eV": 5.02, "ionisation_energy_hse06_eV": 8.23, "electron_affinity_hse06_eV": 3.89, "gap_at_face_eV": 1.38, "empty_surface_states_below_conduction_bottom_eV": 0.29, "tensile_surface_stress_averaged_over_directions_N_per_m": 0.8, "outer_atoms_move_out_from_slab_middle_A": {"Ho": -0.49}, "moment_within_spheres_of_topmost_atoms_μB": {"Cu": 0.68}, "their_moment_within_spheres_in_the_crystal_μB": {"Cu": 0.69}}, "ground_state": {"method": "r²SCAN", "program": "our DFT code", "energy_above_hull_meV_per_atom": 0, "magnetic_order_without_4f_moments": "antiferromagnetic"}, "notes_on_the_results": {"notes": ["Relaxing moves O atoms by up to 2.0 Å, so the values are of a face that has rearranged, and may no longer end as it was cut.", "Another cut of this face, which the learned potential puts about as low or lower, wasn't calculated to the end or failed a check.", "The remaining notes are on the crystal's structure and ground state.", "Without a U, the gap in r²SCAN of a compound with moments on an open d shell can be several times too narrow."]}, "run_times": {"this_property": ["The learned potential PET-OMat, first guess at the structure, which DFT may not use (42 atoms): 13 s on 4 vCPUs (AMD EPYC).", "The learned potential PET-OMat, screening and relaxations of candidate slabs, 4 runs: from 3.6 min (at most 96 atoms, 1 face) to 20 min (at most 200 atoms, 9 faces) on 16 vCPUs (AMD EPYC), summing to 34 min.", "Our DFT code, r²SCAN relaxation in a fixed cell, 8 runs (spin-polarised, cell with vacuum): from 79 s (84 atoms, 4 k-points, 6 steps) to 7.1 min (126 atoms, 9 k-points, 8 steps) on 16 vCPUs (AMD EPYC), summing to 25 min.", "Our DFT code, r²SCAN single point, 16 runs (spin-polarised): from 23 s (42 atoms, 24 k-points) to 5.3 min (126 atoms, 12 k-points, cell with vacuum) on 16 vCPUs, summing to 23 min.", "Our DFT code, r²SCAN single point with band energies, 5 runs (spin-polarised): from 24 s (42 atoms, 18 k-points, bands at 1 k-point) to 9.0 min (126 atoms, 12 k-points, bands at 17 k-points, cell with vacuum) on 16 vCPUs (AMD EPYC), summing to 23 min.", "Our DFT code, HSE06 single point with band energies (42 atoms, 18 k-points, bands at 2 k-points, spin-polarised): 8.0 min on 32 vCPUs (AMD EPYC).", "Our DFT code, HSE06 single point, 4 runs (84 atoms, spin-polarised, cell with vacuum): from 87 min (4 k-points) to 2.5 h (6 k-points) on 32 vCPUs (AMD EPYC), summing to 7.8 h.", "Together these used 282 vCPU-hours.", "These runs were for 4 cuts of its faces together."]}}